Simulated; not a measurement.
{"formula": "Ca2Ta2O6F", "space_group": "Fd-3m", "property": "phonon-limited electrical resistivity", "method": {"name": "An attempt at harmonic phonons and their coupling to each spin's electrons by linear response in PBEsol, without spin–orbit coupling", "program": "dft", "known_error": "It leaves out magnons and disorder of the spins, and in our tests it gave 0.24 to 0.79 times the measured resistivities of seven magnets that are ordered at 300 K, and Fe's current a polarisation of 21%, against 77% measured in a film (arXiv:2412.20531)."}, "notes": ["It's in PBEsol since we don't run r²SCAN's linear response on magnets.", "The remaining notes are on the crystal's structure and ground state.", "Without a U, r²SCAN can turn an insulating oxide or halide with moments into a metal.", "r²SCAN can give a metal moments that are too large, or that the real one lacks, and can choose the wrong order."], "caution": "The crystal's structure or ground state is in some doubt; see the notes after the results.", "structure": {"origin_choice": 2, "cell": {"a": 10.333}, "sites": [["Ca", "16c", 0, 0, 0], ["Ta", "16d", 0.5, 0.5, 0.5], ["O", "48f", 0.4166, 0.125, 0.125], ["F", "8a", 0.125, 0.125, 0.125]], "relaxed_in": "r²SCAN", "starting_structure": "a measured one from the Crystallography Open Database"}, "values": {"resistivity_300K_microohm_cm": null}, "ground_state": {"method": "r²SCAN", "program": "dft", "energy_above_hull_meV_per_atom": 77, "magnetic_order": "ferromagnetic"}, "notes_on_the_results": {"notes": ["No value is given. PBEsol loses its moments, so the response would be of another state than the ground state's. Either state may be the real one.", "The remaining notes are on the crystal's structure and ground state.", "The Ta ions lie on a symmetry axis and, by a rough count from the net moment, may have their d level partly filled, and no run started from a Jahn–Teller distortion that alternates from ion to ion. So r²SCAN could have missed a gap that needs such a distortion, or an order of the orbitals or charges."]}, "run_times": {"this_property": ["PBEsol single point, 3 runs (22 atoms): from 9 s (4×4×4 k-mesh, spin-polarised) to 19 s (7×7×7 k-mesh, spin-polarised) on 4 vCPUs (Intel Xeon), summing to 37 s.", "PBEsol relaxation (22 atoms, 5×5×5 k-mesh, 6 steps): 18 s on 4 vCPUs (Intel Xeon).", "Together these used 3.7 vCPU-minutes."]}}